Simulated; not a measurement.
{"formula": "SnS", "space_group": "Pnma", "property": "relaxed structure and formation energy", "method": {"name": "r²SCAN+rVV10", "program": "our DFT code", "known_error": "On layered crystals in our tests, it missed measured formation enthalpies by 0.08 eV per atom and volumes by 1.9% on average. Its competing phases and elements may have used any of our builds. Put on one zero, their energies agreed within 0.13 meV per atom in nine of ten, but about one magnetic run in fifty ended in another state."}, "notes": ["A learned potential took the relaxation's first steps, and DFT finished it. No distortion of lower symmetry was looked for, except any that an order of spins or orbitals brings, so the crystal may be unstable against one.", "The values with spin–orbit coupling rest on a further run, with no atom moved. All the others leave it out. In our tests on six compounds, our DFT code and VASP differed by 0.01 eV per atom on average in the coupling's effect on the formation energy.", "The hull is built from a list of measured and predicted phases of these elements, in the same method. Most of those were relaxed by a learned potential and then loosely by DFT, which in a few left the potential's cell as it was.", "A crystal with this formula and space group has been made, but this one began from another, predicted structure, and needn't have the same arrangement of atoms.", "The formation energy is relative to grey Sn and orthorhombic S₈."], "caution": "Some of these results are doubtful; see the notes after them.", "structure": {"cell": {"a": 8.415, "b": 3.935, "c": 5.91}, "sites": [["Sn", "4c", 0.119, 0.25, 0.1781], ["S", "4c", 0.1735, 0.25, 0.618]], "relaxed_in": "r²SCAN+rVV10", "before_relaxation": {"source": "a calculated one from the Alexandria database", "space_group": "Pnma", "cell": {"a": 8.4, "b": 4.012, "c": 5.962}, "sites": [["Sn", "4c", 0.117, 0.25, 0.1873], ["S", "4c", 0.1721, 0.25, 0.6276]]}}, "values": {"formation_energy_eV_per_atom": -0.511, "energy_above_hull_meV_per_atom": 11, "cohesive_energy_eV_per_atom": 3.78, "band_gap_eV": 0.45, "gap_is_direct": false, "least_direct_gap_eV": 1.15, "density_g_per_cm3": 5.12, "volume_Å3_per_atom": 24.46, "magnetic_order": "none", "formation_energy_with_spin_orbit_eV_per_atom": -0.501, "band_gap_with_spin_orbit_eV": 0.44, "least_direct_gap_with_spin_orbit_eV": 1.1, "dimensions_of_bonding": 2, "is_polar": false, "nearest_neighbours_Å": {"Sn–S": 2.64}, "neighbours": {"Sn": "3 S (1 at 2.64 and 2 at 2.65 Å) [SnS₃ trigonal pyramid]", "S": "3 Sn (1 at 2.64 and 2 at 2.65 Å)"}, "shortest_distances_of_other_pairs_Å": {"Sn–Sn": 3.51}, "lowest_mixture_of_other_formulas": [{"formula": "Sn2S3", "space_group": "Pnma", "share_of_atoms": 0.833, "formation_energy_eV_per_atom": -0.523, "structure_is_from": "the Materials Project"}, {"formula": "Sn", "share_of_atoms": 0.167}], "energy_above_that_mixture_meV_per_atom": -76}, "measured": ["Measured: band gap 1.1 eV (orthorhombic, approximate).", "Measured: band gap 1.05 eV (alpha-SnS, orthorhombic Pnma).", "Measured: band gap 1.1 eV.", "Measured: cohesive energy 682 kJ/mol (heats of formation).", "Measured: cohesive energy 682 kJ/mol, or 3.53 eV per atom (heats of formation).", "Measured: density 5.08 g/cm³ (288 to 298 K).", "Measured: density 5.22 g/cm³ (orthorhombic, 298 K).", "Measured: formation enthalpy -100 kJ/mol (298 K).", "Measured: formation enthalpy -100 kJ/mol, or -0.5182 eV/atom (298 K).", "Measured: smallest direct gap 1.28 eV (orthorhombic puckered-layer (Pmcn), 300 K, polarized reflection/transmission).", "Measured: smallest direct gap 1.3 eV (orthorhombic).", "Measured: smallest direct gap 1.3 eV (orthorhombic, bulk).", "Measured: volume 24.54 Å³/atom (diffraction).", "Measured: volume 24.31 Å³/atom (diffraction).", "Measured: volume 24.19 Å³/atom (diffraction)."], "notes_on_the_results": {"notes": ["With a gap as narrow as this crystal's, r²SCAN+rVV10 can put the wrong valley lowest, as it does in Ge.", "Through its 3 S, Sn shares corners with 6 Sn (Sn–S–Sn 96 to 104°).", "The strongest bonds, judged by their lengths, form layers, and the shortest contact between those is Sn–S at 3.37 Å.", "The crystal lies 11 meV per atom above another structure of this formula, a measured one (COD 8104281) in space group Pnma too but with its atoms arranged differently. That structure has a formation energy of −0.522 eV per atom and 24.6 Å³ per atom, and is listed with 8 atoms in its primitive cell. On its own mesh of k-points, that structure's gap is 1.1 eV in r²SCAN+rVV10.", "No moments survive from a start with parallel spins.", "The band gap is indirect, from a point near k = (0, 0, 0.15) to the zone-boundary point k = (0, 0.5, 0.5). The least direct gap lies at a point near k = (0.06, 0, 0.21). Here k is in the reciprocal axes of the conventional cell.", "In r²SCAN+rVV10, a gap as narrow as this crystal's is often half the real one, or less."]}, "run_times": {"relaxation_and_ground_state": ["The learned potential PET-MAD, first guess at the structure, which DFT may not use (8 atoms): 18 s on 4 vCPUs (AMD EPYC).", "Our DFT code, r²SCAN+rVV10 single point, 2 runs (8 atoms): 7 s (60 k-points) and 11 s (48 k-points, spin-polarised) on 4 vCPUs (AMD EPYC).", "Our DFT code, r²SCAN+rVV10 relaxation (8 atoms, 48 k-points, 9 steps): 20 s on 4 vCPUs (AMD EPYC).", "Our DFT code, r²SCAN+rVV10 relaxation (8 atoms, 210 k-points, 8 steps): 10 s on 16 vCPUs (AMD EPYC).", "Our DFT code, r²SCAN+rVV10 single point with band energies (8 atoms, 120 k-points, bands at 139 k-points): 8 s on 16 vCPUs (AMD EPYC).", "Our DFT code, r²SCAN+rVV10 single point with band energies, 4 runs (8 atoms, 120 k-points): from 8 s (bands at 20 k-points) to 9 s (bands at 10 k-points) on 4 vCPUs (AMD EPYC), summing to 35 s.", "Our DFT code, r²SCAN+rVV10+SOC single point with band energies (8 atoms, 60 k-points, bands at 14 k-points): 7 s on 16 vCPUs (AMD EPYC).", "Together these used 13 vCPU-minutes."]}}